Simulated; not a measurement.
{"formula": "C11H5N3O4", "space_group": "P-1", "property": "Bader charges", "method": {"name": "r²SCAN+rVV10, with Bader's analysis of the density", "program": "our DFT code", "known_error": "In our tests on over 100 crystals, our DFT code's and VASP's mean charges of an element differed by 0.01 e in the median, and by about 0.3 e at most, in perchlorates, where our DFT code's match a calculation with all the electrons."}, "notes": ["Sites are numbered by element in the order of the structure's list, and are given only where an element's atoms differ by 0.05 e or more.", "A Bader charge is not an oxidation state: in a salt it's usually smaller, and in an alloy it also counts how the atoms share the space.", "Our own script averages the atoms' charges, and gives any maximum of the density on a bond between two like atoms of a non-metal or metalloid to those atoms."], "caution": "The crystal's structure or ground state is in some doubt; see the notes after the results.", "values": {"mean_charges_e": {"C": 0.42, "H": 0.14, "O": -0.8, "N": -0.71}, "charges_of_unlike_sites_e": {"C1": 0.04, "C2": 0.04, "C3": 0.57, "C4": 0.98, "C5": 0.2, "C6": 0.55, "C7": 0.04, "C8": 0.89, "C9": 0.27, "C10": 0.09, "C11": 0.96, "O1": -1.11, "O2": -1.11, "O3": -0.48, "O4": -0.5, "N1": -1.24, "N2": -1.24, "N3": 0.34}, "mean_basin_volumes_Å3": {"C": 9.3, "H": 5.5, "O": 14.6, "N": 17.2}}, "structure": {"cell": {"a": 7.028, "b": 8.338, "c": 9.265, "alpha": 85.69, "beta": 67.25, "gamma": 80.73}, "sites": [["C", "2i", 0.0522, 0.0971, 0.1475], ["C", "2i", 0.0525, 0.2198, 0.0291], ["C", "2i", 0.0614, 0.4245, 0.7748], ["C", "2i", 0.0841, 0.0613, 0.6173], ["C", "2i", 0.1045, 0.9214, 0.7108], ["C", "2i", 0.1274, 0.6074, 0.1095], ["C", "2i", 0.1366, 0.7082, 0.9836], ["C", "2i", 0.1961, 0.4538, 0.2962], ["C", "2i", 0.2405, 0.2565, 0.9103], ["C", "2i", 0.2498, 0.3571, 0.7812], ["C", "2i", 0.2874, 0.8073, 0.6439], ["H", "2i", 0.1881, 0.0051, 0.1222], ["H", "2i", 0.2244, 0.5206, 0.3811], ["H", "2i", 0.2569, 0.3255, 0.2936], ["H", "2i", 0.285, 0.7374, 0.9017], ["H", "2i", 0.3969, 0.3807, 0.6925], ["O", "2i", 0.0255, 0.5272, 0.6669], ["O", "2i", 0.2871, 0.5252, 0.1424], ["O", "2i", 0.4066, 0.8265, 0.2019], ["O", "2i", 0.4451, 0.1627, 0.0513], ["N", "2i", 0.0665, 0.1763, 0.5429], ["N", "2i", 0.4353, 0.7137, 0.5886], ["N", "2i", 0.4392, 0.1928, 0.9204]], "relaxed_in": "r²SCAN+rVV10", "starting_structure": "a measured one from the Crystallography Open Database"}, "ground_state": {"method": "r²SCAN+rVV10", "program": "our DFT code", "energy_above_hull_meV_per_atom": 509, "magnetic_order": "none"}, "notes_on_the_results": {"notes": ["The basins leave out 3% of the cell, where the density is under 0.001 electrons per bohr³.", "The remaining notes are on the crystal's structure and ground state.", "Its volume ends 6% smaller and its cell's b ends 6% shorter than in the measured structure from which it began. The calculation leaves out thermal and zero-point expansion.", "In our tests on crystals of molecules, so narrow a gap in r²SCAN+rVV10 was typically 25 to 40% narrower than HSE06's, which may itself be too narrow."]}, "run_times": {"this_property": ["Our DFT code, r²SCAN+rVV10 single point with Bader charges (46 atoms, 90 k-points): 18 s on 16 vCPUs (AMD EPYC)."]}}